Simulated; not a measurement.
{"formula": "K4TlF5", "space_group": "Immm", "property": "spin–orbit splittings at the band edges", "method": {"name": "r²SCAN with spin–orbit coupling", "program": "dft", "known_error": "In our tests on 11 semiconductors with no atom heavier than tellurium, r²SCAN's split-off energies were typically 5% under the measured ones (in Carrier and Wei, arXiv:cond-mat/0403409), while its gaps are usually too narrow, and its spin splittings have had only one test against measurement (Sakano et al., arXiv:1205.3005)."}, "notes": ["The bands, and so the gap, were made self-consistent with spin–orbit coupling, with no atom moved.", "The crystal has an inversion, which with time reversal keeps every level twofold, so no band's spins are split.", "Coordinates of k are in the reciprocal axes of the conventional cell.", "The remaining notes are on the crystal's structure and ground state.", "Without spin–orbit coupling, the gap in r²SCAN of a halide of Tl or Pb is typically about 10% too narrow.", "With spin–orbit coupling a gap in r²SCAN is usually too narrow, so it needn't be nearer the real one than the gap without."], "values": {"r²SCAN_gap_without_the_coupling_eV": 3.94, "r²SCAN_gap_with_the_coupling_eV": 3.64, "valence_top_at": "near k = (0.5, 0.5, 0.33)", "conduction_bottom_at": "near k = (0.5, 0.5, 0.33)", "valence_spin_splitting_meV": 0, "valence_spin_splitting_coefficient_α_eV_Å": 0, "conduction_spin_splitting_meV": 0, "conduction_spin_splitting_coefficient_α_eV_Å": 0}, "structure": {"cell": {"a": 3.786, "b": 5.372, "c": 19.069}, "sites": [["K", "4i", 0, 0, 0.2026], ["K", "4i", 0, 0, 0.399], ["Tl", "2a", 0, 0, 0], ["F", "2d", 0.5, 0, 0.5], ["F", "4j", 0.5, 0, 0.1065], ["F", "4j", 0.5, 0, 0.3011]], "relaxed_in": "r²SCAN", "starting_structure": "a calculated one, made by putting other elements into a structure from the Materials Project or the Crystallography Open Database and relaxing it with the learned potential PET-OMat"}, "ground_state": {"method": "r²SCAN", "program": "dft", "energy_above_hull_meV_per_atom": 12, "magnetic_order": "none"}, "notes_on_the_results": {"notes": ["Without the coupling, the conduction edge at the zone-boundary point k = (0.5, 0.5, 0.5) has three levels within 1.91 eV. With it, the second pair of levels there lies 1.77 eV higher than the first, and the third 2.42 eV higher. The closest fit to one threefold level has a split-off energy of 1.21 eV. That doesn't count as a value, since levels so far apart may be unrelated, and fit by chance.", "Without the coupling, the valence edge isn't a threefold level that lies clear of the other bands, so it gets no split-off energy."]}, "run_times": {"this_property": ["r²SCAN+SOC single point with band energies (10 atoms, 48 k-points, with a search for the band edges over many further k-points): 10 s on 16 vCPUs (Intel Xeon)."]}}